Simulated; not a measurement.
{"formula": "KLiBr2", "space_group": "Cmcm", "property": "relaxed structure and formation energy", "method": {"name": "r²SCAN+rVV10", "program": "our DFT code"}, "notes": ["A learned potential took the relaxation's first steps, and DFT finished it. No distortion of lower symmetry was looked for, except any that an order of spins or orbitals brings, so the crystal may be unstable against one.", "The hull is built from a list of measured and predicted phases of these elements, in the same method. Most of those were relaxed by a learned potential and then loosely by DFT, which in a few left the potential's cell as it was.", "A label such as Br1 counts that element's sites, in the structure's order.", "The formation energy is relative to bcc K, bcc Li and solid Br₂.", "The gap of a halide in r²SCAN+rVV10 is typically 25 to 35% too narrow, by our tests."], "values": {"formation_energy_eV_per_atom": -1.848, "energy_above_hull_meV_per_atom": 9, "cohesive_energy_eV_per_atom": 3.23, "band_gap_eV": 5.07, "gap_is_direct": true, "least_direct_gap_eV": 5.07, "density_g_per_cm3": 2.99, "volume_Å3_per_atom": 28.62, "magnetic_order": "none", "dimensions_of_bonding": 3, "is_polar": false, "nearest_neighbours_Å": {"Li–Br": 2.5, "K–Br": 3.27}, "neighbours": {"K": "8 Br (2 at 3.27, 4 at 3.32 and 2 at 3.93 Å) and 1 Li at 3.82 Å", "Li": "4 Br (2 at 2.50 and 2 at 2.51 Å) [LiBr₄ tetrahedron, angles 97 to 116°]", "Br1": "2 Li at 2.50 Å (180° apart) and 4 K at 3.32 Å", "Br2": "2 Li at 2.51 Å (116° apart) and 4 K (2 at 3.27 and 2 at 3.93 Å)"}, "lowest_mixture_of_other_formulas": [{"formula": "KBr", "space_group": "Fm-3m", "share_of_atoms": 0.5, "formation_energy_eV_per_atom": -1.979, "structure_is_from": "the Materials Project"}, {"formula": "LiBr", "space_group": "Fm-3m", "share_of_atoms": 0.5, "formation_energy_eV_per_atom": -1.736, "structure_is_from": "the Materials Project"}], "energy_above_that_mixture_meV_per_atom": 9}, "structure": {"cell": {"a": 4.252, "b": 14.448, "c": 7.454}, "sites": [["K", "4c", 0, 0.3798, 0.25], ["Li", "4c", 0, 0.1151, 0.25], ["Br", "4a", 0, 0, 0], ["Br", "4c", 0, 0.7074, 0.25]], "relaxed_in": "r²SCAN+rVV10", "before_relaxation": {"source": "a calculated one, made by putting other elements into a structure from the Materials Project or the Crystallography Open Database and relaxing it with the learned potential PET-OMat", "space_group": "Cmcm", "cell": {"a": 4.303, "b": 14.86, "c": 7.622}, "sites": [["K", "4c", 0, 0.3774, 0.25], ["Li", "4c", 0, 0.1118, 0.25], ["Br", "4a", 0, 0, 0], ["Br", "4c", 0, 0.7038, 0.25]]}}, "notes_on_the_results": {"notes": ["Through its 4 Br, Li shares corners with 4 Li (Li–Br–Li 116 to 180°). That count leaves out K.", "An estimate puts this formula's other structure higher. It rests on a stored DFT result in VASP's r²SCAN+rVV10, shifted by a fit to the scale of our DFT code's r²SCAN+rVV10. Only the shift depends on a structure that a learned potential relaxed. The nearest is in space group P4/nmm, and is estimated to lie about 35 meV per atom higher.", "The relaxed crystal is itself among the listed phases, one built by analogy.", "No moments survive from a start with parallel spins.", "The band gap is direct, at Γ."], "on_the_method": {"known_error": "On compounds with a large volume per atom in our tests, it missed measured formation enthalpies by 0.06 eV per atom and volumes by 1.7% on average. Its competing phases and elements may have used any of our builds. Put on one zero, their energies agreed within 0.13 meV per atom in nine of ten, but about one magnetic run in fifty ended in another state."}}, "run_times": {"relaxation_and_ground_state": ["The learned potential PET-MAD, first guess at the structure, which DFT may not use (8 atoms): 10 s on 4 vCPUs (Intel Xeon).", "Our DFT code, r²SCAN+rVV10 single point, 2 runs (8 atoms): 6 s (48 k-points, spin-polarised) and 7 s (162 k-points) on 4 vCPUs (AMD EPYC 9R45).", "Our DFT code, r²SCAN+rVV10 relaxation (8 atoms, 48 k-points, 5 steps): 15 s on 4 vCPUs (Intel Xeon Platinum 8223CL).", "Our DFT code, r²SCAN+rVV10 single point with band energies, 2 runs (8 atoms, 48 k-points): 7 s (bands at 4 k-points) and 12 s (bands at 71 k-points) on 4 vCPUs (Intel Xeon 6975P-C).", "Together these used 3.8 vCPU-minutes."]}}